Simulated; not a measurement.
{"formula": "SrGa2Al2", "space_group": "P4/nmm", "property": "optical response and colour of a metal", "method": {"name": "r²SCAN", "program": "dft", "known_error": "In our tests on 21 metals, its reflectance near 633 nm missed the measured one by 4 percentage points in the median, but by 19 to 28 in copper, TiN and AuAl₂, and in an earlier test by 38 in VN."}, "notes": ["The spectrum is that of independent particles, without local fields or spin–orbit coupling. The free electrons' damping isn't calculated, but taken as 0.1 eV. The transitions between bands are smeared by 0.1 eV, and their lifetimes, which would smooth peaks and dips, are left out.", "A reflectance is a flat surface's at normal incidence, and the colour is that of its mirror reflection in daylight. They and ε are means over polarisations. The film is free-standing and has that mean ε, and the sunlight is AM1.5G. The sphere is far smaller than the wavelength, and a value for a range is a mean over photon energy.", "The lowest plasmon is taken as the first energy at which ε₁ rises through zero with an ε₂ under 2, or under 5 if that zero is sharp. The strongest peak of energy loss can lie far higher. Over 8 eV ε₁ often grazes zero, so the plasmon can be many eV wide, and another zero could have counted. Its energy hasn't been tested against measurement."], "caution": "The crystal's structure or ground state is in some doubt; see the notes after the results.", "structure": {"origin_choice": 2, "cell": {"a": 4.419, "c": 10.866}, "sites": [["Sr", "2c", 0.25, 0.25, 0.2456], ["Ga", "2a", 0.75, 0.25, 0], ["Ga", "2c", 0.25, 0.25, 0.6351], ["Al", "2b", 0.75, 0.25, 0.5], ["Al", "2c", 0.25, 0.25, 0.8704]], "relaxed_in": "r²SCAN", "starting_structure": "a calculated one from the Alexandria database"}, "values": {"unscreened_plasma_energy_of_free_electrons_eV": 4.32, "least_unscreened_plasma_energy_over_polarisations_eV": 1.79, "polarisation_of_plasmon_and_onset": "across c", "lowest_plasmon_eV": 12.99, "interband_onset_eV": null, "reflectance_percent": {"450 nm": 63, "550 nm": 57, "633 nm": 55, "650 nm": 54}, "permittivity_at_633_nm": {"ε1": 10, "ε2": 29}, "interband_ε2": {"0.5 eV": 38, "0.75 eV": 23, "1 eV": 21, "1.25 eV": 16, "1.5 eV": 18, "2 eV": 29, "3 eV": 23, "5 eV": 4.5}, "colour_CIELAB": {"L*": 80, "a*": 1, "b*": -5, "C*": 5}, "sunlight_absorbed_by_an_opaque_piece_percent": 40, "daylight_through_a_10_nm_film_percent": 15, "width_of_hyperbolic_range_eV": 0.08, "absorption_of_a_small_sphere_in_water_um2_per_um3": {"400 to 700 nm": 9.1, "700 to 1350 nm": 5.2}, "mean_interband_ε2_from_800_to_2500_nm": 21}, "ground_state": {"method": "r²SCAN", "program": "dft", "energy_above_hull_meV_per_atom": 27, "magnetic_order": "none"}, "notes_on_the_results": {"notes": ["The free electrons' plasma energy is 4.32 eV (5.1 across c and 1.8 along c). The plasmon is given for light polarised across c, where the crystal conducts best. That polarisation's ε₁ first rises through zero at 1.48 eV, but with an ε₂ of 15 that is too damped to count as a plasmon. The lowest zero that is sharp, or has little loss, is the plasmon at 12.99 eV.", "Up to 8 eV, the mean ε₂ of the transitions between bands has a local peak of 30 at 2.6 eV. For light polarised across c, the ε₂ of the transitions between bands is already over 1 at 0.3 eV, the lowest energy that is looked at, so no onset is given. A clear window, in which it stays under 1 just above the plasmon, is looked for only where the plasmon lies under 5 eV.", "At 633 nm, depending on the polarisation, it reflects 54% across c and 58% along c, a contrast of 4 points.", "Between 0.5 and 5 eV, a small sphere of it in water absorbs with its most prominent peak at 1.44 eV, where its cross-section for each volume is 7.4 μm² per μm³ and ε is −1.6 + 15i for the polarisation that absorbs most. By 5 eV that cross-section has risen further, to 80. The sphere's plasmon needs ε₁ near −3.5 and a small ε₂.", "From 0.77 eV to 0.85 eV the crystal is hyperbolic: ε₁ is negative for one polarisation and positive for another, and in both larger in size than ε₂. The loss matters least at 0.81 eV, where ε is −35 + 31i across c and 18 + 16i along c. Its lower end is set by the positive ε₁, and just beyond it ε is 17 + 17i along c. Its upper end is set by the negative ε₁, and just beyond it ε is −30 + 30i across c.", "The remaining notes are on the crystal's structure and ground state.", "The crystal lies 27 meV per atom above another structure of this formula, one from the Materials Project in space group I4/mmm."]}, "run_times": {"this_property": ["r²SCAN single point with independent-particle optics (10 atoms, 294 k-points, 147-point k-mesh for the optics, 114 bands, k·p interpolation between the k-points): 73 s on 4 vCPUs (Intel Xeon)."]}}